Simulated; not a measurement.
{"material": "amorphous Sb₃₁Te₆₂Se₇", "family": "infrared chalcogenide glasses", "design": {"base": "Te", "second": "Se", "second_percent": 7, "third": "Sb", "third_percent": 31, "fourth": null, "fourth_percent": 0}, "nominal_atomic_percent": {"Sb": 31.0, "Se": 7.0, "Te": 62.0}, "method": "One cell of this glass, which learned potentials quenched from the melt and DFT then relaxed. One cell's values scatter about the glass's. The melts were cooled under a load, which was chosen to bring six trial glasses near their measured densities. So fast a quench leaves more disorder than a real glass has, and the composition may really crystallise or unmix. The cells were relaxed in r²SCAN+rVV10 at one k-point, without spin, first by VASP and then more tightly by our DFT code, which moved this cell's atoms by up to 0.97 Å. The density, the neighbours, the spectrum and HSE06's levels are our DFT code's, of the cells as it left them. The moduli, the formation energy and any dielectric constant are VASP's, of the cells as VASP had left them. A cell counts as relaxed if no force is over 0.15 eV/Å. A learned potential proposes how the ions follow a strain or a field, and directions in which it slides are pinned. That can leave one cell's modulus a fifth too high. The moduli are Voigt's averages, an upper bound. Neighbours are counted within 0.4 Å of the sum of their covalent radii but not across four-membered rings, and their means are over the atoms. The mean bond length averages each kind of bond's median. The formation energy is from the elements' crystals and molecules, whose runs had their own cutoff and k-meshes, with no correction. The electrons' responses are plain r²SCAN's. The spectrum is our DFT code's, of independent electrons on a 2×2×2 mesh, with the empty bands raised by HSE06's shift. Tauc's line is fitted where α is 100,000 to 400,000 per cm. The index is at 1550 nm, from that spectrum alone. The index leaves out the defects' absorption, below the Tauc gap or under 0.25 eV in r²SCAN. From that cut up to the foot of the range of Tauc's fit, or to 0.2 eV above the cut if that is higher, ε₂ is capped by a curve of Tauc's form, (1 − cut/E)², which is scaled to meet the spectrum there, so that ε₂ falls to zero with no step. That shape is a choice. The cut, and the share of ε₂ that the cap keeps, are the whole glass's. A nearly gapless cell's index can be a fifth from the others'. The gap between a cell's HSE06 levels is left out where its gap at Γ in r²SCAN+rVV10 is under 0.25 eV, as such a cell may have a lower state with spin.", "check_against_measurements": {"summary": "Against measurements on chalcogenide films and glasses, this method's mean error, and its root-mean-square error in a change, were: density 3% low and 4% (32 cases, and 1 with no value); Young's modulus 14% low and 20% (32 cases); index 7% high and 11% (18 cases); dielectric constant κ 4% high and 24% (8 cases, and 2 with no value); Tauc gap 22% low and 29% (27 cases). Over amorphous materials of all sorts, they were 1% high and 2% for 50 bond lengths, and 1% high and 13% for 53 coordination numbers. Between like materials the Tauc gap did no better than predicting no change. There were too few cases to judge dielectric constant κ. No formation energy or thermal conductivity was compared. The check didn't have the cap on the spectrum, or our DFT code's relaxation, spectra and levels, so the errors with those are untested.", "properties": {"density": {"bar": "met", "least_change_taken_as_resolved": "10%"}, "Young's modulus": {"bar": "missed, with an error in a change of 20%, against a bar of 13% and 44% for predicting no change", "least_change_taken_as_resolved": "22%"}, "refractive index": {"bar": "missed, with an error in a change of 11%, against a bar of 3.5% and 22% for predicting no change", "least_change_taken_as_resolved": "13%"}, "mean bond length": {"bar": "missed, with an error in a change of 2.7% among films, against a bar of 2% and 22% for predicting no change", "least_change_taken_as_resolved": "4%"}, "mean coordination number": {"bar": "missed, with an error in a change of 13% (15% among films), against a bar of 10% and 69% for predicting no change", "least_change_taken_as_resolved": "17%"}}, "failed": {"Tauc gap, between like materials": "an error in a change of 29%, against a bar of 9% and 24% for predicting no change"}}, "atoms_in_the_cell": {"Sb": 30, "Se": 7, "Te": 60}, "density_g_per_cm3": 5.841, "youngs_modulus_gpa": null, "mean_coordination": 2.557, "mean_bond_length_angstrom": 2.861, "formation_energy_ev_per_atom": 0.003, "refractive_index": 4.952, "tauc_gap_ev": 0.706, "bulk_modulus_gpa": null, "shear_modulus_gpa": null, "hse06_gap_between_levels_at_gamma_ev": null, "failures": ["It gave no response to a field. As VASP had left it, its gap in r²SCAN is under 0.25 eV, which is too narrow for a finite field."], "structure_from_the_learned_potential": {"cubic_cell_side_angstrom": 14.813, "positions_angstrom": {"Sb": [[4.33, 12.262, 7.494], [6.076, 8.209, 5.278], [12.239, 10.695, 12.029], [7.358, 6.722, 8.99], [2.585, 5.071, 4.821], [7.787, 0.438, 8.359], [6.34, 14.287, 14.16], [7.96, 13.043, 4.916], [0.526, 4.669, 11.402], [13.25, 2.576, 7.94], [12.85, 9.16, 1.083], [10.589, 3.573, 10.85], [1.528, 13.526, 9.917], [10.658, 1.518, 14.415], [4.099, 3.863, 9.286], [4.399, 14.515, 10.347], [11.02, 1.08, 3.368], [13.369, 7.399, 4.92], [4.949, 9.505, 0.761], [1.785, 6.929, 0.379], [11.48, 12.603, 6.654], [13.176, 0.261, 11.459], [2.972, 0.744, 5.204], [13.485, 13.231, 0.238], [6.492, 3.864, 5.488], [13.305, 8.378, 10.535], [8.54, 8.811, 12.27], [4.72, 6.57, 12.447], [14.427, 11.826, 3.716], [5.414, 5.375, 1.32]], "Se": [[3.172, 4.829, 14.414], [10.874, 8.976, 13.681], [8.796, 2.395, 12.3], [6.645, 6.884, 14.347], [12.7, 1.429, 1.436], [3.219, 8.629, 13.602], [9.942, 11.36, 4.949]], "Te": [[2.359, 10.867, 10.915], [12.15, 5.684, 1.194], [3.825, 7.323, 2.626], [11.21, 1.145, 9.406], [11.953, 11.591, 2.311], [11.077, 7.576, 2.932], [1.07, 6.935, 6.551], [4.183, 13.008, 12.823], [3.988, 9.429, 7.737], [13.446, 4.572, 4.288], [13.193, 14.222, 5.069], [9.166, 14.276, 1.893], [7.93, 14.551, 11.495], [10.704, 3.675, 6.398], [3.974, 11.973, 4.703], [13.445, 10.505, 6.143], [13.383, 5.143, 9.284], [0.793, 4.47, 2.575], [7.287, 11.082, 14.234], [2.322, 9.355, 5.474], [9.276, 10.776, 10.387], [4.512, 2.902, 3.57], [0.631, 9.622, 9.19], [14.54, 10.84, 13.786], [2.925, 0.982, 1.077], [1.579, 13.255, 7.096], [9.742, 6.835, 10.58], [0.487, 1.615, 9.836], [1.724, 2.933, 6.542], [3.108, 11.574, 1.261], [5.273, 1.371, 7.521], [8.149, 8.82, 7.026], [13.447, 12.693, 9.87], [6.417, 4.34, 10.784], [7.462, 12.406, 7.686], [8.673, 3.669, 0.666], [14.465, 6.859, 12.993], [2.551, 6.212, 10.146], [8.584, 3.825, 8.258], [11.217, 13.508, 13.353], [1.077, 0.261, 3.108], [9.988, 5.948, 14.367], [6.596, 10.439, 3.372], [11.313, 6.636, 6.953], [5.134, 13.689, 1.991], [4.881, 5.665, 6.985], [12.559, 3.137, 13.005], [5.801, 8.607, 10.626], [11.662, 9.223, 8.25], [0.799, 2.105, 14.34], [7.417, 6.109, 3.757], [3.401, 1.962, 11.728], [6.799, 11.967, 11.104], [5.26, 2.134, 13.879], [0.718, 14.393, 13.209], [9.492, 0.388, 6.025], [6.964, 1.164, 2.551], [9.61, 3.671, 3.306], [8.695, 9.894, 1.517], [0.372, 8.919, 2.759]]}}, "structure_relaxed_by_dft": {"cubic_cell_side_angstrom": 14.996, "positions_angstrom": {"Sb": [[4.311, 12.232, 7.652], [5.879, 8.369, 5.604], [12.521, 10.825, 12.265], [7.655, 6.845, 8.913], [2.616, 5.093, 4.84], [8.088, 0.443, 8.352], [6.241, 14.44, 14.577], [7.838, 13.154, 5.043], [0.63, 4.808, 11.443], [13.521, 2.711, 8.115], [13.139, 9.087, 0.861], [10.671, 3.637, 11.475], [1.324, 13.476, 10.043], [11.084, 1.453, 14.77], [4.391, 4.0, 9.581], [4.395, 14.73, 10.641], [11.392, 1.241, 3.416], [13.377, 7.177, 4.84], [5.12, 9.617, 0.765], [1.949, 7.253, 0.148], [11.257, 13.213, 6.663], [13.468, 0.438, 11.555], [3.06, 0.942, 5.304], [13.821, 13.426, 0.301], [6.527, 3.525, 5.865], [13.453, 8.525, 10.666], [8.747, 8.964, 12.351], [4.92, 6.745, 12.589], [14.291, 11.579, 3.926], [5.36, 5.383, 1.219]], "Se": [[3.124, 5.089, 14.393], [11.255, 9.19, 13.944], [9.16, 1.955, 12.666], [6.667, 7.013, 14.61], [13.194, 1.315, 1.537], [3.426, 8.936, 13.684], [10.026, 11.749, 4.925]], "Te": [[2.318, 10.885, 10.818], [12.251, 5.317, 0.658], [3.841, 7.309, 2.657], [11.405, 1.445, 9.643], [12.054, 11.324, 2.224], [11.36, 7.371, 2.415], [0.996, 6.939, 6.486], [4.061, 13.132, 12.991], [4.113, 9.312, 7.786], [13.585, 4.423, 4.266], [13.102, 14.628, 5.018], [9.63, 14.469, 1.953], [7.169, 14.843, 11.315], [10.849, 3.749, 6.396], [3.978, 12.143, 4.873], [13.351, 11.033, 6.67], [13.578, 5.247, 9.46], [0.781, 4.709, 2.635], [7.568, 10.981, 14.721], [2.172, 9.329, 5.453], [9.43, 11.286, 10.889], [4.602, 2.82, 3.719], [0.708, 9.345, 9.214], [14.864, 11.131, 13.861], [2.814, 1.114, 1.227], [1.663, 13.209, 7.282], [10.136, 7.299, 10.345], [0.616, 1.695, 9.88], [1.713, 3.048, 6.658], [3.21, 11.758, 1.192], [5.513, 1.334, 7.637], [8.271, 8.875, 6.92], [13.56, 13.043, 9.91], [6.688, 4.563, 11.102], [7.713, 12.606, 7.842], [8.545, 3.595, 0.582], [14.784, 7.09, 12.933], [2.731, 6.266, 10.168], [8.796, 3.964, 8.308], [11.567, 13.842, 13.573], [1.14, 0.271, 3.287], [9.975, 5.704, 14.185], [6.337, 10.588, 3.723], [11.407, 6.608, 6.867], [5.091, 13.713, 2.027], [5.078, 5.582, 7.176], [12.936, 3.14, 13.204], [6.176, 8.846, 10.866], [11.521, 9.31, 8.32], [0.853, 2.284, 14.629], [7.08, 5.955, 3.72], [3.454, 2.039, 12.005], [6.677, 12.021, 11.547], [5.32, 2.15, 14.087], [0.716, 14.711, 13.5], [9.251, 0.611, 5.701], [7.336, 1.048, 2.187], [9.298, 4.361, 3.162], [8.491, 9.522, 1.982], [0.5, 9.206, 2.972]]}}, "structure_as_vasp_had_left_it": {"cubic_cell_side_angstrom": 14.988, "positions_angstrom": {"Sb": [[4.35, 12.18, 7.711], [5.873, 8.387, 5.647], [12.522, 10.891, 12.166], [7.551, 6.827, 9.024], [2.559, 5.09, 4.871], [7.974, 0.515, 8.457], [6.44, 14.51, 14.511], [7.861, 13.21, 5.035], [0.603, 4.763, 11.511], [13.502, 2.635, 8.139], [13.036, 9.106, 0.824], [10.795, 3.69, 11.333], [1.576, 13.616, 10.077], [11.037, 1.451, 14.75], [4.288, 3.963, 9.522], [4.462, 14.664, 10.563], [11.341, 1.264, 3.478], [13.279, 7.204, 4.84], [5.019, 9.537, 0.74], [1.863, 7.172, 0.184], [11.262, 13.271, 6.711], [13.532, 0.361, 11.57], [3.001, 0.907, 5.298], [13.816, 13.378, 0.255], [6.451, 3.562, 5.846], [13.47, 8.54, 10.63], [8.676, 8.887, 12.326], [4.828, 6.666, 12.554], [14.285, 11.576, 3.9], [5.338, 5.375, 1.227]], "Se": [[3.073, 5.033, 14.39], [11.107, 9.451, 13.94], [9.012, 2.302, 12.58], [6.593, 7.018, 14.584], [13.098, 1.331, 1.518], [3.34, 8.849, 13.675], [10.034, 11.77, 4.999]], "Te": [[2.454, 10.957, 10.865], [12.191, 5.407, 0.752], [3.792, 7.326, 2.624], [11.441, 1.338, 9.71], [12.033, 11.398, 2.216], [11.266, 7.463, 2.47], [0.92, 6.931, 6.532], [4.421, 13.034, 12.899], [4.037, 9.27, 7.79], [13.495, 4.452, 4.231], [13.118, 14.626, 5.011], [9.634, 14.454, 2.001], [8.114, 14.803, 11.501], [10.888, 3.716, 6.618], [4.047, 12.179, 4.922], [13.357, 11.067, 6.719], [13.58, 5.17, 9.481], [0.754, 4.647, 2.647], [7.376, 11.022, 14.526], [2.083, 9.281, 5.478], [9.513, 11.012, 10.667], [4.583, 2.816, 3.747], [0.71, 9.553, 9.25], [14.849, 11.064, 13.849], [2.939, 1.062, 1.177], [1.686, 13.211, 7.296], [10.079, 7.154, 10.404], [0.707, 1.677, 9.928], [1.666, 3.047, 6.656], [3.182, 11.73, 1.098], [5.414, 1.376, 7.621], [8.193, 8.921, 7.044], [13.641, 13.062, 9.859], [6.595, 4.497, 11.076], [7.615, 12.645, 7.825], [8.544, 3.661, 0.614], [14.69, 7.09, 12.935], [2.645, 6.259, 10.181], [8.764, 3.809, 8.54], [11.545, 13.807, 13.51], [1.188, 0.16, 3.213], [9.971, 5.744, 14.182], [6.288, 10.622, 3.727], [11.346, 6.58, 6.891], [5.179, 13.595, 1.897], [5.012, 5.609, 7.207], [12.92, 3.113, 13.25], [6.096, 8.776, 10.821], [11.585, 9.364, 8.246], [0.918, 2.122, 14.559], [7.044, 5.981, 3.721], [3.418, 1.898, 11.958], [6.954, 12.203, 11.221], [5.315, 2.133, 14.033], [0.806, 14.52, 13.452], [9.271, 0.645, 5.798], [7.323, 1.013, 2.224], [9.261, 4.344, 3.193], [8.505, 9.787, 1.744], [0.402, 9.154, 2.959]]}}, "notes_on_the_results": {"why_null": "Values of hse06_gap_between_levels_at_gamma_ev that aren't known to be sound are left out. Values of youngs_modulus_gpa, bulk_modulus_gpa and shear_modulus_gpa that aren't known to be sound are left out."}, "run_times": ["melt and quench on a learned NEP in LAMMPS, and an anneal on PET-MAD-S 1.6, 6 runs (97 to 103 atoms): 1,046 to 1,377 s each on 4 vCPUs (AMD EPYC).", "r²SCAN+rVV10 relaxation in our DFT code, 6 runs (97 to 103 atoms): 88 to 393 s each on 8 vCPUs (AMD EPYC, Intel Xeon).", "r²SCAN optical spectrum and HSE06 levels in our DFT code, 6 runs (97 to 103 atoms): 137 to 374 s each on 16 vCPUs (AMD EPYC, Intel Xeon)."]}